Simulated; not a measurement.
{"formula": "RbMgNpBr6", "space_group": "P-31c", "property": "magnetic ground state among collinear orders", "method": {"name": "r²SCAN+rVV10", "program": "dft", "known_error": "On compounds of Ce, Yb and the actinides in our tests, it told rightly whether a magnet has a net moment or is an antiferromagnet in 29 of 41, and gave moments to 30 of 43 that have no magnetic order."}, "notes": ["The moments are spins alone, and a site's is that within a sphere whose radius is about 0.4 of its atom's shortest bond.", "The values with spin–orbit coupling rest on a further run, with no atom moved and the spins started along c. All the others leave it out. A small change in an actinide's spin doesn't show that the coupling matters little.", "A partly filled 5f shell has several states in r²SCAN, and a calculation can end in one that is up to 0.1 eV per atom above the lowest, with another gap and another ranking of the magnetic orders.", "The moments on neptunium are the spins alone, without the orbital moment, which opposes the spin and is usually as large or larger. The real moments on neptunium, and their order, may be quite different, or they may vanish.", "r²SCAN puts the filled 5f levels of neptunium too high and the empty ones too low, so the real gap may be much wider than r²SCAN's, as it was by 1.5 to 2 eV in our tests of three dioxides.", "With spin–orbit coupling a gap in r²SCAN+rVV10 is usually too narrow, so it needn't be nearer the real one than the gap without."], "caution": "Some of these results are doubtful; see the notes after them.", "structure": {"cell": {"a": 7.297, "c": 14.19}, "sites": [["Rb", "2b", 0, 0, 0], ["Mg", "2c", "1/3", "2/3", 0.25], ["Np", "2d", "2/3", "1/3", 0.25], ["Br", "12i", 0.0229, 0.3841, 0.139]], "relaxed_in": "r²SCAN+rVV10", "starting_structure": "a calculated one from the Alexandria database"}, "values": {"magnetic_order": "ferromagnetic", "kind_of_order_is_decided_in_this_method": false, "net_moment_μB_per_formula_unit": 4.0, "magnetisation_T": 0.14, "site_moments_μB": {"Np": 3.76}, "with_spin_orbit": {"sizes_of_spin_moments_μB": {"Np": 3.63}, "net_spin_moment_μB_per_formula_unit": 3.88}, "without_it_on_the_same_k_points": {"sizes_of_spin_moments_μB": {"Np": 3.76}, "net_spin_moment_μB_per_formula_unit": 4.0}, "list_of_orders": [{"order": "spins opposed in 2/3 of the Np–Np pairs at 7.30 Å and half at 8.25 Å", "energy_meV_per_magnetic_atom": -0.2}, {"order": "spins opposed in 2/3 of the Np–Np pairs at 7.30 Å and 2/3 at 8.25 Å", "energy_meV_per_magnetic_atom": -0.1}, {"order": "spins opposed in 2/3 of the Np–Np pairs at 7.30 Å and 1/3 at 8.25 Å", "energy_meV_per_magnetic_atom": -0.1}, {"order": "spins opposed in none of the Np–Np pairs at 7.30 Å and all at 8.25 Å", "energy_meV_per_magnetic_atom": 0.0}, {"order": "parallel spins", "energy_meV_per_magnetic_atom": 0}]}, "ground_state": {"method": "r²SCAN+rVV10", "program": "dft", "energy_above_hull_meV_per_atom": 68}, "notes_on_the_results": {"notes": ["By their coarse meshes of k-points, the list's energies can be several meV off.", "The magnetic order is undecided, since the lowest states are too close to rank with confidence. One of them has opposed spins and no net moment, and the values are for another. The spins lie 7.3 Å or more apart and hardly couple, so they would be paramagnetic at all but the lowest temperatures.", "This is the lowest state found from six collinear starts. The list's distances and energies, per Np, are from rougher runs with fewer k-points, on the structure relaxed from parallel spins. The differences below zero are too small for those runs to tell, and the lowest had no final run. The list leaves out further states, from 0.0 up."]}}